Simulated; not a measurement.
{"title": "Sn (second layer) + Ge (top layer) → Sn (top layer) + Ge (second layer), on Cl-covered Ge(001)-2×1", "sort": "direct exchange between the top two layers", "process": "epitaxy on Ge from the vapour, or its doping, pretreatment or contamination", "equation": "Sn (second layer) + Ge (top layer) → Sn (top layer) + Ge (second layer)", "surface": "Cl-covered Ge(001)-2×1: rows of dimers, eight to a cell. Each dangling bond bears Cl.", "series": [{"series": "direct exchange between the top two layers, as the cover changes (dopant: Sn; crystal: Ge; face: (001)-2×1)", "what_changes": "the cover", "here": "Cl"}, {"series": "direct exchange between the top two layers, as the dopant changes (crystal: Ge; face: (001)-2×1; cover: Cl)", "what_changes": "the dopant", "here": "Sn"}, {"series": "direct exchange between the top two layers, as the crystal changes (dopant: Sn; face: (001)-2×1; cover: Cl)", "what_changes": "the crystal", "here": "Ge"}], "method": {"slab": "The slab has 7 atomic layers, and was built at the bulk's r²SCAN+rVV10 lattice constants. Its lowest two layers are held, as is the underside's ending of H. The top's reconstruction and cover were chosen, and weren't tested against others. For this record DFT relaxed all but the 64 held atoms of the slab's 160 (SnGe₁₁₁H₃₂Cl₁₆), in a periodic cell of 16.00 by 16.00 Å at 90° (2.56 nm²) that is 25 Å high.", "dft": "Plane-wave PAW DFT in our DFT code, with a cutoff of 510 eV (around which the plane waves fade out), the single k-point (0.25, 0.25), Gaussian smearing of 0.02 eV and a dipole correction. Structures were converged on r²SCAN+rVV10's own forces, to 0.03 eV/Å unless a doubt says otherwise, by our optimiser, in which a learned potential only chooses the next point. Each energy is then a single point with a search for lower electronic states, magnetic ones included. The values in HSE06-D3(BJ), rev-vdW-DF2 and RPBE are such single points on r²SCAN+rVV10's structures, and not those methods' own minima or saddles. RPBE has no dispersion term, so can put a state that dispersion binds, as it does a large adsorbed molecule, far too high.", "search": "Paths were searched with the potential PET-MAD (PET-MAD-S 1.6, learned from r²SCAN without spin), with D3(BJ) added. It relaxed 32 chains of images to 2 given ends, and found 29 paths, repeats included. 4 of the lowest paths were then tried in DFT. The record gives one that runs downhill from the gas if there is one, and otherwise the lowest, preferring those without side reactions. Each saddle has a negative curvature in DFT, and was followed down on both sides. A lower path, or another reaction altogether, may exist.", "zero_point_terms": "They are harmonic, from the vibrations of 8 atoms at and around the reacting bonds, with all the others held. Each is for r²SCAN+rVV10's own states, and needn't suit a method whose value is between others.", "warnings": "The optimiser's points go through the program's interface for dynamics, which can warn of a trajectory's energy whenever the search jumps to an unrelated structure. A real change of electronic state at a given structure shows against its single point, and is then listed as a doubt."}, "known_errors": ["This sort of step hasn't been checked against measurements. Where 17 of our saddles' energies from the gas were set against experiments, mostly for small molecules on silicon and metals, r²SCAN+rVV10 was off by 0.38 eV on average (70% of their mean size), and too low in 16. On the same structures the error was 0.30 eV (55%) in rev-vdW-DF2, 0.28 eV (51%) in RPBE.", "In 94 random steps of this kind, a second search with two to four times the tries found a path more than 0.1 eV lower, or one with no barrier, in 6, where barriers averaged 1.0 eV. Six slower ones hadn't ended, and neither search can find a mechanism that wasn't among its routes.", "On our structures, mostly of non-metals, VASP's single points repeated 133 of r²SCAN+rVV10's barriers to 0.008 eV on average (1% of their mean size), and 159 reaction energies to 0.012 eV (1%). A finer k-mesh moved such values by under 0.01 eV on average (under 1%), and by 0.17 eV at most.", "Energies are electronic ones, extrapolated to no smearing, with no zero-point, thermal or entropy terms and no spin–orbit coupling. They hold for this slab and coverage, and the slab's size wasn't varied for this case."], "doubts": ["Some of these results are doubtful; see the notes after them."], "reacting_bonds": {"site_and_mechanism": "the two bonded atoms swap places directly, with no adatom or vacancy to help"}, "outcome": "4 saddles were found on the path.", "values": [{"quantity": "barrier", "definition": "The energy of saddle 2 less that of the surface before the step. It's the path's largest rise from a minimum to a later saddle. In RPBE, another of the path's saddles or minima gives a larger value, which is the one given.", "eV": {"r²SCAN+rVV10": 2.27, "HSE06-D3(BJ)": 2.54, "rev-vdW-DF2": 1.48, "RPBE": 1.65}, "agreement": "The slab's 3 methods with dispersion span 1.06 eV, or 47% of r²SCAN+rVV10's value.", "zero_point_term_to_add_eV": {"r²SCAN+rVV10": -0.05}}, {"quantity": "reverse barrier", "definition": "The energy of saddle 2 less that of the path's end. It's the largest such rise on the way back from the path's end. In rev-vdW-DF2 and RPBE, another of the path's saddles or minima gives a larger value, which is the one given.", "eV": {"r²SCAN+rVV10": 2.49, "HSE06-D3(BJ)": 2.74, "rev-vdW-DF2": 1.72, "RPBE": 1.89}, "agreement": "The slab's 3 methods with dispersion span 1.02 eV, or 41% of r²SCAN+rVV10's value.", "zero_point_term_to_add_eV": {"r²SCAN+rVV10": -0.05}}, {"quantity": "reaction energy", "definition": "The energy of the path's end less that of the surface before the step. It's negative where the step releases energy. The product is the minimum in which this path ends, and may not be the lowest.", "eV": {"r²SCAN+rVV10": -0.23, "HSE06-D3(BJ)": -0.2, "rev-vdW-DF2": -0.21, "RPBE": -0.25}, "agreement": "The slab's 3 methods with dispersion agree on the sign, and span 0.03 eV, or 13% of r²SCAN+rVV10's value. RPBE, without dispersion, has the same sign as r²SCAN+rVV10.", "zero_point_term_to_add_eV": {"r²SCAN+rVV10": 0.0}}], "rate_constants": {"about": "log₁₀ of rates in s⁻¹ over one saddle at one site, by harmonic transition-state theory. Each takes its method's energies, and r²SCAN+rVV10's quantum vibrations of the atoms that the zero-point terms cover, with those under 50 cm⁻¹ raised to that. The spread is that of the methods with dispersion. It isn't the whole error, since tunnelling, other paths, anharmonic motion and the other atoms' entropy are left out. None is given where a barrier is too low for the theory, or from a molecule that the method binds by under 3kT. They haven't been checked against measurements, and aren't rates of growth or etching.", "tables": [{"of": "From the surface before the step over saddle 2. In RPBE another saddle or minimum gives a larger rise, so there the step is probably slower.", "rates": [{"celsius": 300, "log10_per_second": {"r²SCAN+rVV10": -5.7, "HSE06-D3(BJ)": -8.1, "rev-vdW-DF2": 1.3, "RPBE": 1.1}, "spread_in_decades": 9.4}, {"celsius": 400, "log10_per_second": {"r²SCAN+rVV10": -2.7, "HSE06-D3(BJ)": -4.8, "rev-vdW-DF2": 3.2, "RPBE": 3.1}, "spread_in_decades": 8.0}, {"celsius": 500, "log10_per_second": {"r²SCAN+rVV10": -0.5, "HSE06-D3(BJ)": -2.3, "rev-vdW-DF2": 4.6, "RPBE": 4.5}, "spread_in_decades": 6.9}]}, {"of": "Backwards from the path's end over saddle 2. In rev-vdW-DF2 and RPBE another saddle or minimum gives a larger rise, so there the step is probably slower.", "rates": [{"celsius": 300, "log10_per_second": {"r²SCAN+rVV10": -7.8, "HSE06-D3(BJ)": -10.0, "rev-vdW-DF2": -0.7, "RPBE": -1.2}, "spread_in_decades": 9.3}, {"celsius": 400, "log10_per_second": {"r²SCAN+rVV10": -4.6, "HSE06-D3(BJ)": -6.4, "rev-vdW-DF2": 1.5, "RPBE": 1.1}, "spread_in_decades": 7.9}, {"celsius": 500, "log10_per_second": {"r²SCAN+rVV10": -2.2, "HSE06-D3(BJ)": -3.8, "rev-vdW-DF2": 3.1, "RPBE": 2.7}, "spread_in_decades": 6.9}]}]}, "notes": ["HSE06-D3(BJ)'s values are less sure, since the program warned of saddle 2 (gap may close)."], "states": {"about": "All of these are r²SCAN+rVV10's, unless a key names another method. An atom's number is its place in the cell, and a bonded neighbour is any atom within about 1.3 times the sum of the covalent radii, which at a saddle can be a mere contact. Energies count from the surface before the step, with any arriving gas far away. An imaginary wavenumber is from DFT's curvature along a direction that the optimiser's model gave, so its size is a lower limit. Bader's charges are left out where their basins were doubtful, and on a slab with covalent bonds between like atoms, where their signs can mislead. Löwdin's are on another scale, and are too positive by the electrons that their orbitals miss, as their mean shows. Atoms' moments are Hirshfeld's. A slab's gap and edges are those of the whole thin slab at its k-points, surface states and underside included, so they aren't the material's own. Those points omit Γ, so they can overstate even the slab's gap, and serve only to compare states. The dipole is the whole cell's, and is positive where its positive end is on top.", "in_order": [{"state": "the surface before the step", "is": "a minimum", "energy_eV": 0.0, "bonded_neighbours_Å": {"Ge11": "Cl159 2.15, Ge27 2.45, Ge12 2.52, Sn23 2.60", "Sn23": "Ge11 2.60, Ge7 2.60, Ge38 2.61, Ge39 2.63"}, "loewdin_charges_e": {"Ge11": 0.26, "Sn23": 0.23, "mean of all atoms": 0.03}, "gap_eV": {"r²SCAN+rVV10": 1.74, "HSE06-D3(BJ)": 2.15}, "band_edges_from_the_vacuum_eV": {"r²SCAN+rVV10": {"highest_filled": -6.59, "lowest_empty": -4.85}, "HSE06-D3(BJ)": {"highest_filled": -6.85, "lowest_empty": -4.7}}, "dipole_e_Å": -2.04}, {"state": "the path's start", "is": "a minimum", "energy_eV": 0.0}, {"state": "saddle 1", "is": "a saddle", "energy_eV": 1.6, "imaginary_wavenumber_per_cm": 98, "bonded_neighbours_Å": {"Ge11": "Ge27 2.41, Ge12 2.51, Sn23 2.55", "Sn23": "Ge11 2.55, Ge7 2.60, Ge38 2.60, Ge39 2.82, Cl159 2.56"}, "loewdin_charges_e": {"Ge11": 0.2, "Sn23": 0.45, "mean of all atoms": 0.03}, "gap_eV": {"r²SCAN+rVV10": 0.74, "HSE06-D3(BJ)": 1.12}, "dipole_e_Å": -2.02, "other_bonds_since_the_reactants": "Sn23–Cl159 formed, and Ge11–Cl159 parted"}, {"state": "intermediate 1", "is": "a minimum", "energy_eV": 1.2, "other_bonds_since_the_reactants": "Ge11–Ge39 and Sn23–Cl159 formed, and Ge11–Cl159 and Sn23–Ge39 parted"}, {"state": "saddle 2", "is": "a saddle", "energy_eV": 2.27, "imaginary_wavenumber_per_cm": 29, "bonded_neighbours_Å": {"Ge11": "Ge27 2.55, Ge39 2.58, Ge12 2.71, Sn23 2.81", "Sn23": "Cl159 2.38, Ge7 2.79, Ge11 2.81"}, "loewdin_charges_e": {"Ge11": -0.08, "Sn23": 0.45, "mean of all atoms": 0.03}, "gap_eV": {"r²SCAN+rVV10": 0.35, "HSE06-D3(BJ)": 0.58}, "dipole_e_Å": -2.23, "other_bonds_since_the_reactants": "Ge11–Ge39 and Sn23–Cl159 formed, and Ge11–Cl159, Sn23–Ge38 and Sn23–Ge39 parted"}, {"state": "intermediate 2", "is": "a minimum", "energy_eV": 0.94, "other_bonds_since_the_reactants": "Ge11–Ge38, Ge11–Ge39, Ge12–Cl159 and Sn23–Cl159 formed, and Ge11–Ge12, Ge11–Cl159, Sn23–Ge38 and Sn23–Ge39 parted"}, {"state": "saddle 3", "is": "a saddle", "energy_eV": 1.53, "imaginary_wavenumber_per_cm": 103, "bonded_neighbours_Å": {"Ge11": "Ge38 2.50, Ge39 2.53, Ge27 2.86, Ge7 3.05, Sn23 2.70", "Sn23": "Ge11 2.70, Cl159 2.75, Cl151 2.90"}, "loewdin_charges_e": {"Ge11": -0.04, "Sn23": 0.66, "mean of all atoms": 0.03}, "gap_eV": {"r²SCAN+rVV10": 1.0, "HSE06-D3(BJ)": 1.31}, "dipole_e_Å": -1.64, "other_bonds_since_the_reactants": "Ge7–Ge11, Ge11–Ge38, Ge11–Ge39, Ge12–Cl159, Sn23–Cl151 and Sn23–Cl159 formed, and Ge11–Ge12, Ge11–Cl159, Sn23–Ge38 and Sn23–Ge39 parted"}, {"state": "intermediate 3", "is": "a minimum", "energy_eV": -0.02, "bonded_neighbours_Å": {"Ge11": "Ge7 2.45, Ge39 2.46, Ge38 2.47, Sn23 2.73", "Sn23": "Cl159 2.70, Ge27 2.73, Ge11 2.73"}, "loewdin_charges_e": {"Ge11": -0.1, "Sn23": 0.41, "mean of all atoms": 0.03}, "gap_eV": {"r²SCAN+rVV10": 1.72, "HSE06-D3(BJ)": 2.12}, "dipole_e_Å": -1.83, "other_bonds_since_the_reactants": "Ge7–Ge11, Ge11–Ge38, Ge11–Ge39, Ge12–Cl159, Sn23–Ge27 and Sn23–Cl159 formed, and Ge7–Sn23, Ge11–Ge12, Ge11–Ge27, Ge11–Cl159, Sn23–Ge38 and Sn23–Ge39 parted"}, {"state": "saddle 4", "is": "a saddle", "energy_eV": 1.18, "imaginary_wavenumber_per_cm": 92, "bonded_neighbours_Å": {"Ge11": "Ge7 2.43, Ge39 2.44, Ge38 2.48, Sn23 2.71", "Sn23": "Cl159 2.41, Ge27 2.71, Ge11 2.71"}, "loewdin_charges_e": {"Ge11": -0.09, "Sn23": 0.48, "mean of all atoms": 0.03}, "moments_muB": {"cell": 0.0, "Ge12": 0.21, "Sn23": -0.21}, "gap_eV": {"r²SCAN+rVV10": 0.62, "HSE06-D3(BJ)": 0.89}, "dipole_e_Å": -2.06, "other_bonds_since_the_reactants": "Ge7–Ge11, Ge11–Ge38, Ge11–Ge39, Sn23–Ge27 and Sn23–Cl159 formed, and Ge7–Sn23, Ge11–Ge12, Ge11–Ge27, Ge11–Cl159, Sn23–Ge38 and Sn23–Ge39 parted"}, {"state": "the path's end", "is": "a minimum", "energy_eV": -0.23, "bonded_neighbours_Å": {"Ge11": "Ge7 2.43, Ge38 2.46, Ge39 2.46, Sn23 2.62", "Sn23": "Cl159 2.33, Ge11 2.62, Ge27 2.62, Ge12 2.69"}, "loewdin_charges_e": {"Ge11": -0.08, "Sn23": 0.58, "mean of all atoms": 0.03}, "gap_eV": {"r²SCAN+rVV10": 1.75, "HSE06-D3(BJ)": 2.15}, "dipole_e_Å": -2.07, "other_bonds_since_the_reactants": "Ge7–Ge11, Ge11–Ge38, Ge11–Ge39, Ge12–Sn23, Sn23–Ge27 and Sn23–Cl159 formed, and Ge7–Sn23, Ge11–Ge12, Ge11–Ge27, Ge11–Cl159, Sn23–Ge38 and Sn23–Ge39 parted"}]}, "structures": {"about": "Positions in Å of the reacting groups and the atoms that hold them, with the vacuum along +z. The slab is periodic in its plane, so two bonded atoms may be printed a cell apart. The minima and saddles are r²SCAN+rVV10's.", "the path's start": "Ge7 8.81 3.86 15.49; Ge11 8.81 8.14 15.49; Ge12 11.32 8.03 15.36; Sn23 8.00 6.00 14.25; Ge27 8.11 10.03 14.10; Ge38 5.89 6.00 12.72; Ge39 10.01 6.00 12.55; Cl151 8.19 3.73 17.55; Cl159 8.18 8.26 17.54", "saddle 1": "Ge7 8.85 3.81 15.53; Ge11 8.92 8.09 15.16; Ge12 11.43 8.05 15.35; Sn23 7.78 5.93 14.47; Ge27 8.11 10.06 14.05; Ge38 5.84 5.99 12.73; Ge39 9.90 6.01 12.62; Cl151 8.28 3.59 17.59; Cl159 6.44 6.90 16.42", "saddle 2": "Ge7 8.75 3.83 15.84; Ge11 8.49 7.22 14.46; Ge12 11.02 7.84 15.22; Sn23 6.97 5.90 16.41; Ge27 8.10 9.68 13.91; Ge38 6.06 6.09 12.74; Ge39 9.91 6.14 12.59; Cl151 8.96 2.74 17.72; Cl159 8.25 6.68 18.25", "saddle 3": "Ge7 8.75 4.02 15.36; Ge11 7.99 6.72 14.15; Ge12 11.88 7.94 15.32; Sn23 7.74 6.47 16.83; Ge27 8.05 9.58 14.07; Ge38 6.06 6.06 12.71; Ge39 9.93 6.10 12.66; Cl151 8.33 3.75 17.60; Cl159 10.14 7.82 16.85", "saddle 4": "Ge7 8.73 3.99 15.31; Ge11 8.12 6.02 14.12; Ge12 11.34 8.00 15.31; Sn23 7.67 8.00 15.91; Ge27 8.12 9.98 14.12; Ge38 6.04 5.99 12.77; Ge39 9.98 6.01 12.53; Cl151 7.95 4.04 17.32; Cl159 9.26 8.01 17.72", "the path's end": "Ge7 8.74 3.96 15.32; Ge11 8.06 5.94 14.08; Ge12 11.40 8.00 15.40; Sn23 8.72 8.00 15.55; Ge27 8.06 10.06 14.08; Ge38 5.99 5.99 12.75; Ge39 9.99 6.01 12.56; Cl151 8.01 4.00 17.34; Cl159 7.93 8.00 17.74"}, "notes_on_the_results": {"doubts": ["The single point of saddle 4 has a force of 0.11 eV/Å, where the run that made its structure had 0.03. That run had no spin, and the single point has moments."]}, "run_times": ["r²SCAN+rVV10 relaxation in our DFT code, with the learned potential PET-MAD choosing the steps, 4 runs (160 atoms): 119 to 198 s each on 16 vCPUs (AMD EPYC, Intel Xeon).", "r²SCAN+rVV10 single point in our DFT code, with a search for lower electronic states, 13 runs (160 atoms): 250 to 1,391 s each on 16 vCPUs (AMD EPYC, Intel Xeon).", "search for the step's paths with the learned potential PET-MAD and D3(BJ) (160 atoms): 12,963 s on 16 vCPUs (AMD EPYC).", "r²SCAN+rVV10 search for saddles and their ends in our DFT code, with the learned potential PET-MAD choosing the steps, 2 runs (160 atoms): 48,422 to 54,326 s each on 16 vCPUs (Intel Xeon).", "rev-vdW-DF2 single point in our DFT code, with a search for lower electronic states (160 atoms): 199 s on 16 vCPUs (AMD EPYC).", "RPBE single point in our DFT code, with a search for lower electronic states (160 atoms): 549 s on 16 vCPUs (Intel Xeon).", "a run of our DFT code that needed more memory (160 atoms): 861 s on 16 vCPUs (Intel Xeon 6975P-C).", "HSE06-D3(BJ) single point in our DFT code, with a search for lower electronic states (160 atoms): 42 s on one H100.", "rev-vdW-DF2 single points on 6 structures in our DFT code, with a search for lower electronic states (160 atoms): 3,653 s on 16 vCPUs (Intel Xeon).", "RPBE single points on 6 structures in our DFT code, with a search for lower electronic states (160 atoms): 1,794 s on 16 vCPUs (Intel Xeon).", "HSE06-D3(BJ) single points on 6 structures in our DFT code, with a search for lower electronic states (160 atoms): 249 s on one H100.", "r²SCAN+rVV10 force constants by finite differences in our DFT code, 7 runs (160 atoms): 1,189 to 6,046 s each on 16 vCPUs (AMD EPYC, Intel Xeon)."]}